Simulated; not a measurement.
{"material": "amorphous SiO₂/largely crystalline HfO₂ with an oxide layer of 75% Te and 25% Sr", "family": "dipole layers between amorphous silica and largely crystalline hafnia", "design": {"dopant": "Sr", "codopant": "Te", "share": 75}, "added_cations_1e14_per_cm2": {"Sr": 1.81, "Te": 5.44}, "method": "Learned potentials made this structure. NEP89 quenched the two films, and PET-MAD relaxed them, and then, with every mass set to 25 u, melted the middle of the stack at 5000 K, held it at 3200 K for 4.5 ps, cooled it to 1400 K in 9 ps and then to 100 K, and relaxed it. r²SCAN at 500 eV (PAW, Γ point, dipole correction) then relaxed it for up to 12 steps, towards 0.12 eV/Å. Atoms tagged 0 stayed where the potentials put them, and those tagged 2 moved as one body. The undoped stacks' and crystalline oxides' values were calculated beforehand in the DFT code, with the same PAW files. A threshold shift is the vacuum step of a blank, which is the same stack with a layer of HfO₂, less this stack's.", "check_against_measurements": "This method missed its check: for six elements, differences between mean shifts were 0.32 V off, where 0.25 was allowed and predicting no change gives 0.44. That supports a large change's direction, and not its size. The other quantities are unchecked. Measured with Sr alone, in other stacks: the most negative of five caps of unknown dose (Kirsch et al., Applied Physics Letters, 2008), whose shifts were 0.25 to 0.6 V in size (Sivasubramani et al., VLSI Symposium 2007). No measured shift was compared for Te.", "limits": "There is no silicon channel, gate metal or fixed charge, and the layer was put at the interface by hand. The potentials have no explicit long-range electrostatics. PET-MAD's energies favour large dipoles more than r²SCAN's do, so it probably exaggerates differences between layers. The slab's free faces can set its gap. The melt's height is fixed by an assumed volume for each oxide, which the added thickness mostly repeats.", "note": "This is one small glass. Its step scatters from glass to glass by 0.6 to 1.2 V, depending on the layer, so only the mean of many is a prediction. A state's shares are as the DFT code divides it among the atoms, and another division would give other shares.", "zero_of_the_shifts": "The blank only adds HfO₂ to HfO₂, which should shift nothing, yet its vacuum step lies 0.26 ± 0.05 V from that of the stack with no layer, for an unknown cause. So the zero of these shifts is unsure by about that much, and those from the blank were mostly more negative than the measured ones.", "threshold_shift_of_all_cells_V": {"mean": -0.873, "standard_error": 0.079, "cells": 127, "mean_from_the_stack_with_no_layer": -0.61}, "r2SCAN": {"vacuum_step_hafnia_less_silica_eV": -1.092, "slab_gap_eV": 3.656, "highest_filled_state_shares": {"O": 0.84, "Si": 0.0, "Hf": 0.04, "Sr": 0.0, "Te": 0.12}, "lowest_empty_state_shares": {"O": 0.44, "Si": 0.01, "Hf": 0.07, "Sr": 0.0, "Te": 0.48}, "threshold_shift_V": -0.765, "largest_force_left_eV_per_angstrom": 0.333, "dopants": {"Sr": {"effective_coordination_number": 6.38, "oxygen_bond_angstrom": 2.532, "share_of_its_oxygens_on_Si": 0.07, "share_of_its_oxygens_on_Hf": 0.71}, "Te": {"effective_coordination_number": 3.36, "oxygen_bond_angstrom": 1.927, "share_of_its_oxygens_on_Si": 0.05, "share_of_its_oxygens_on_Hf": 0.74}}, "Si_O_Si_bridges": 47, "oxygens_on_one_Si": 2, "O_O_bonds": 0}, "structure_from_the_learned_potentials": {"cell_angstrom": [10.5, 10.5, 30.0], "elements": "O O Si O Si O O O O O Si Si O O O O O O O Si O O Si O O O O O Si O O O O Si O Si O Si O O Si O O O Si O O O Si O Si Si Si Si Si O O O O O O O O O Si Si Si Si O Si O Si Hf O O O Hf Hf O O O O O O Hf Hf O O O O O O O O O O O O O O O Hf Hf O O Hf Hf O O Hf Hf O O O Hf O O Hf Hf Hf O Hf O O O O O Hf O O Hf Hf O Hf O O O O Hf Hf O O Hf Hf Sr O O O Sr O Te O Te O Te Te O Te O O O O O O Te O", "tags": "0001001101111000001110110011010100000101011001001011111111001111100000001122122121212221211112212222221121111222212211221121211222112111121211121111111111111111111111", "positions_angstrom": [[3.497, 2.172, 6.309], [4.709, 10.22, 8.636], [0.591, 2.062, 8.671], [7.48, 2.572, 9.347], [2.102, 1.363, 6.319], [1.678, 7.81, 5.211], [0.607, 2.054, 10.288], [3.54, 3.509, 11.959], [9.574, 1.588, 8.327], [8.576, 0.362, 10.477], [6.993, 4.036, 9.753], [9.557, 5.11, 11.36], [5.734, 3.952, 10.737], [1.025, 2.388, 5.654], [9.637, 4.157, 6.402], [4.038, 8.484, 5.863], [7.383, 0.137, 8.278], [5.687, 0.768, 6.469], [4.856, 7.776, 10.801], [4.454, 4.697, 11.361], [10.377, 5.91, 10.198], [10.448, 8.305, 8.944], [4.625, 1.035, 9.624], [8.192, 4.645, 10.633], [1.365, 6.654, 7.592], [8.922, 6.267, 8.023], [8.32, 7.568, 10.251], [2.335, 7.793, 9.863], [2.509, 8.99, 5.969], [9.065, 9.023, 12.34], [2.26, 10.498, 5.444], [3.268, 1.268, 10.484], [4.19, 7.248, 8.24], [8.236, 1.189, 9.146], [9.948, 6.637, 5.676], [6.011, 10.142, 7.61], [7.526, 5.428, 5.982], [3.8, 7.093, 9.79], [5.747, 3.474, 6.384], [9.546, 9.06, 16.131], [4.978, 2.168, 6.924], [9.132, 6.295, 12.424], [10.295, 3.816, 12.034], [4.911, 2.234, 8.567], [9.001, 5.64, 6.531], [6.849, 7.578, 12.486], [5.216, 6.1, 6.344], [1.629, 1.094, 7.868], [0.283, 2.254, 11.862], [0.963, 3.523, 8.031], [5.216, 7.387, 12.366], [9.523, 7.011, 9.308], [5.898, 1.168, 12.403], [3.194, 1.929, 11.988], [8.325, 7.621, 11.87], [3.674, 5.52, 10.2], [4.904, 5.749, 12.507], [1.692, 1.862, 12.595], [6.573, 4.87, 8.437], [2.074, 9.091, 7.522], [6.654, 0.893, 15.745], [5.794, 1.072, 10.781], [9.685, 1.231, 12.543], [4.322, 1.104, 12.875], [8.632, 0.071, 12.045], [6.244, 4.941, 6.83], [4.938, 7.596, 6.872], [1.471, 7.997, 8.517], [6.199, 8.6, 7.144], [1.042, 6.544, 5.993], [1.518, 5.007, 5.709], [0.704, 3.779, 6.429], [9.873, 3.827, 20.634], [1.031, 10.408, 21.138], [6.342, 6.54, 22.973], [9.842, 4.017, 22.784], [6.308, 3.84, 20.647], [8.091, 5.424, 23.266], [8.087, 9.304, 24.719], [1.102, 2.623, 20.917], [6.342, 4.015, 22.782], [8.088, 5.041, 21.084], [2.841, 6.539, 22.975], [6.015, 4.969, 19.046], [4.591, 5.425, 23.265], [1.09, 0.177, 23.251], [8.094, 6.865, 24.786], [10.203, 10.145, 18.952], [9.84, 1.296, 22.965], [2.338, 4.347, 16.129], [8.092, 7.989, 20.669], [1.866, 8.96, 15.911], [2.832, 2.33, 19.097], [4.589, 9.304, 24.723], [4.591, 6.864, 24.789], [4.574, 2.632, 20.917], [6.338, 9.268, 22.77], [4.589, 4.051, 24.735], [9.841, 6.542, 22.964], [4.589, 1.609, 24.78], [9.841, 9.271, 22.768], [6.342, 8.014, 24.356], [1.122, 6.367, 19.436], [6.018, 7.742, 18.874], [2.841, 9.265, 22.769], [0.496, 8.944, 17.424], [1.172, 1.114, 19.469], [8.13, 0.008, 20.925], [1.146, 6.678, 17.222], [1.09, 5.425, 23.264], [9.841, 8.012, 24.351], [1.092, 4.051, 24.736], [1.09, 1.608, 24.782], [7.142, 0.164, 12.734], [2.841, 8.014, 24.356], [2.84, 1.292, 22.964], [1.168, 5.15, 21.12], [2.846, 8.895, 20.733], [9.841, 2.758, 24.364], [6.34, 2.757, 24.362], [10.152, 7.724, 18.894], [4.516, 1.136, 19.482], [8.089, 4.051, 24.738], [10.135, 4.994, 19.039], [2.839, 4.015, 22.78], [4.52, 5.183, 21.107], [1.426, 0.435, 17.331], [4.589, 0.176, 23.25], [1.086, 6.864, 24.786], [6.34, 1.292, 22.968], [9.86, 8.95, 20.625], [2.835, 3.702, 20.712], [8.09, 1.609, 24.784], [4.593, 6.454, 19.374], [1.06, 7.822, 20.956], [5.006, 3.35, 15.489], [0.85, 6.149, 14.581], [1.089, 9.303, 24.722], [5.929, 9.903, 16.964], [8.091, 0.178, 23.25], [7.004, 8.338, 16.232], [4.31, 9.166, 16.181], [6.308, 8.923, 20.571], [2.841, 2.758, 24.36], [8.044, 6.351, 18.78], [4.428, 8.151, 13.464], [2.814, 7.553, 19.13], [4.365, 5.952, 17.137], [3.222, 7.06, 15.157], [8.1, 2.614, 20.775], [8.118, 1.298, 19.374], [4.605, 7.835, 20.963], [2.925, 0.099, 16.092], [9.895, 2.255, 19.137], [6.679, 2.694, 15.131], [0.438, 5.27, 16.127], [6.316, 2.279, 19.132], [3.8, 4.171, 17.326], [6.442, 2.515, 13.216], [2.862, 10.297, 19.352], [6.124, 10.239, 18.942], [4.688, 10.399, 21.12], [8.877, 6.274, 16.277], [2.832, 4.948, 19.01], [8.481, 7.783, 15.23], [4.352, 0.844, 17.334]]}, "structure_after_r2SCAN": {"cell_angstrom": [10.5, 10.5, 30.0], "elements": "O O Si O Si O O O O O Si Si O O O O O O O Si O O Si O O O O O Si O O O O Si O Si O Si O O Si O O O Si O O O Si O Si Si Si Si Si O O O O O O O O O Si Si Si Si O Si O Si Hf O O O Hf Hf O O O O O O Hf Hf O O O O O O O O O O O O O O O Hf Hf O O Hf Hf O O Hf Hf O O O Hf O O Hf Hf Hf O Hf O O O O O Hf O O Hf Hf O Hf O O O O Hf Hf O O Hf Hf Sr O O O Sr O Te O Te O Te Te O Te O O O O O O Te O", "tags": "0001001101111000001110110011010100000101011001001011111111001111100000001122122121212221211112212222221121111222212211221121211222112111121211121111111111111111111111", "positions_angstrom": [[3.497, 2.172, 6.309], [4.709, 10.22, 8.636], [0.591, 2.062, 8.671], [7.492, 2.577, 9.362], [2.102, 1.363, 6.319], [1.678, 7.81, 5.211], [0.615, 2.08, 10.285], [3.518, 3.579, 11.957], [9.574, 1.588, 8.327], [8.577, 0.369, 10.473], [6.982, 4.035, 9.759], [9.54, 5.126, 11.359], [5.683, 3.95, 10.68], [1.025, 2.388, 5.654], [9.637, 4.157, 6.402], [4.038, 8.484, 5.863], [7.383, 0.137, 8.278], [5.687, 0.768, 6.469], [4.859, 7.825, 10.82], [4.461, 4.745, 11.359], [10.364, 5.901, 10.183], [10.448, 8.305, 8.944], [4.635, 1.04, 9.633], [8.157, 4.663, 10.662], [1.365, 6.654, 7.592], [8.922, 6.267, 8.023], [8.328, 7.576, 10.271], [2.345, 7.835, 9.859], [2.509, 8.99, 5.969], [9.066, 9.076, 12.329], [2.26, 10.498, 5.444], [3.282, 1.31, 10.49], [4.19, 7.248, 8.24], [8.236, 1.189, 9.146], [9.948, 6.637, 5.676], [6.011, 10.142, 7.61], [7.526, 5.428, 5.982], [3.813, 7.14, 9.804], [5.747, 3.474, 6.384], [9.188, 10.538, 16.207], [4.978, 2.168, 6.924], [9.158, 6.313, 12.43], [10.296, 3.842, 12.033], [4.911, 2.234, 8.567], [9.001, 5.64, 6.531], [6.882, 7.637, 12.513], [5.216, 6.1, 6.344], [1.629, 1.094, 7.868], [0.299, 2.285, 11.858], [0.963, 3.523, 8.031], [5.252, 7.425, 12.383], [9.516, 7.017, 9.312], [5.915, 1.291, 12.406], [3.21, 1.994, 11.985], [8.354, 7.649, 11.897], [3.657, 5.577, 10.221], [4.999, 5.788, 12.463], [1.707, 1.906, 12.595], [6.573, 4.87, 8.437], [2.074, 9.091, 7.522], [6.597, 1.717, 15.855], [5.8, 1.069, 10.788], [9.709, 1.259, 12.532], [4.337, 1.19, 12.888], [8.637, 0.122, 12.042], [6.244, 4.941, 6.83], [4.938, 7.596, 6.872], [1.471, 7.997, 8.517], [6.199, 8.6, 7.144], [1.042, 6.544, 5.993], [1.518, 5.007, 5.709], [0.704, 3.779, 6.429], [9.67, 5.452, 20.656], [0.791, 12.053, 21.15], [6.145, 8.2, 22.989], [9.645, 5.678, 22.799], [6.113, 5.502, 20.665], [7.895, 7.085, 23.281], [7.89, 10.964, 24.735], [0.933, 4.252, 20.926], [6.145, 5.676, 22.797], [7.89, 6.695, 21.092], [2.644, 8.2, 22.991], [5.815, 6.679, 19.09], [4.394, 7.086, 23.281], [0.893, 1.838, 23.267], [7.898, 8.525, 24.801], [10.013, 11.784, 18.942], [9.644, 2.957, 22.981], [2.128, 5.977, 16.132], [7.848, 9.661, 20.63], [1.568, 10.571, 15.861], [2.661, 3.981, 19.042], [4.392, 10.965, 24.739], [4.394, 8.525, 24.804], [4.372, 4.278, 20.928], [6.142, 10.928, 22.786], [4.392, 5.711, 24.75], [9.644, 8.203, 22.979], [4.392, 3.27, 24.796], [9.645, 10.931, 22.784], [6.145, 9.675, 24.372], [0.876, 8.014, 19.45], [5.688, 9.512, 18.757], [2.644, 10.926, 22.785], [0.239, 10.565, 17.393], [0.978, 2.748, 19.462], [7.939, 1.681, 20.941], [0.878, 8.255, 17.231], [0.893, 7.086, 23.28], [9.645, 9.673, 24.366], [0.895, 5.712, 24.752], [0.894, 3.269, 24.798], [7.169, 0.29, 12.774], [2.644, 9.674, 24.372], [2.643, 2.952, 22.98], [0.985, 6.792, 21.117], [2.611, 10.518, 20.774], [9.644, 4.419, 24.379], [6.144, 4.418, 24.378], [9.928, 9.367, 18.918], [4.338, 2.763, 19.486], [7.893, 5.711, 24.754], [9.909, 6.627, 19.064], [2.642, 5.676, 22.796], [4.287, 6.844, 21.113], [1.279, 1.985, 17.354], [4.392, 1.836, 23.265], [0.889, 8.524, 24.801], [6.144, 2.953, 22.983], [9.644, 10.619, 20.634], [2.645, 5.327, 20.736], [7.894, 3.269, 24.8], [4.358, 8.104, 19.383], [0.826, 9.46, 20.978], [4.854, 3.911, 15.22], [0.478, 7.694, 14.609], [0.893, 10.964, 24.738], [5.6, 11.024, 17.199], [7.894, 1.839, 23.266], [6.708, 9.474, 16.35], [4.016, 10.594, 16.078], [6.095, 10.624, 20.632], [2.644, 4.418, 24.375], [7.826, 8.008, 18.787], [4.505, 8.238, 13.478], [2.579, 9.181, 19.153], [4.117, 7.606, 17.151], [2.878, 8.564, 15.095], [7.885, 4.263, 20.794], [7.882, 2.955, 19.372], [4.418, 9.485, 20.951], [2.756, 1.627, 16.08], [9.698, 3.89, 19.184], [6.535, 3.365, 14.912], [0.135, 6.843, 16.17], [6.11, 3.963, 19.152], [3.548, 5.84, 17.335], [6.425, 2.698, 13.072], [2.66, 11.955, 19.46], [5.998, 11.929, 19.024], [4.521, 12.069, 21.152], [8.712, 7.745, 16.334], [2.663, 6.553, 18.984], [8.18, 9.231, 15.294], [4.139, 2.124, 17.427]]}, "run_times": ["melt and quench of 2 cells with the learned potential PET-MAD, 64 runs (166 atoms): 2,461 to 4,590 s each on 4 vCPUs (AMD EPYC, Intel Xeon).", "r²SCAN relaxation, 128 runs (166 atoms): 135 to 1,340 s each on 16 vCPUs (AMD EPYC, Intel Xeon).", "HSE06 single point, 3 runs (166 atoms): 553 to 999 s each on 16 vCPUs (AMD EPYC, Intel Xeon)."]}